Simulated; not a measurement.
{"formula": "CrV2O4", "space_group": "I4_1/a", "property": "magnetic ground state among collinear orders", "method": {"name": "r²SCAN+U (U = 1 eV on Cr and 1 eV on V)", "program": "dft", "known_error": "On oxides and halides with a U in our tests, it told rightly whether a magnet has a net moment or is an antiferromagnet in 158 of 184, missed measured ordered moments by 0.3 μB on average, and gave an order to 10 of 11 that really have none. Its competing phases and elements may have used any of our builds. Put on one zero, their energies agreed within 0.13 meV per atom in nine of ten, but about one magnetic run in fifty ended in another state."}, "notes": ["The moments are spins alone, and a site's is that within a sphere whose radius is about 0.4 of its atom's shortest bond.", "In our tests on oxides, the gap in r²SCAN with a U missed measured ones by 0.5 eV on average, and was about as often too wide as too narrow.", "With a U, an order of the d orbitals can distort a crystal far more than it really does."], "caution": "Some of these results are doubtful; see the notes after them.", "values": {"magnetic_order": "ferromagnetic", "kind_of_order_is_decided_in_this_method": true, "net_moment_μB_per_formula_unit": 8.0, "magnetisation_T": 1.25, "site_moments_μB": {"Cr": 3.08, "V": 1.6}, "list_of_orders": [{"order": "parallel spins", "energy_meV_per_magnetic_atom": 0}, {"order": "spins opposed in none of the V–V pairs at 2.91 Å and half of the Cr–V pairs at 3.22 Å", "energy_meV_per_magnetic_atom": 8.6}, {"order": "spins opposed in half of the V–V pairs at 2.91 Å and 3/4 of the Cr–V pairs at 3.22 Å", "energy_meV_per_magnetic_atom": 18.1}, {"order": "Cr opposed to V (spins opposed in none of the V–V pairs at 2.91 Å and all of the Cr–V pairs at 3.22 Å)", "energy_meV_per_magnetic_atom": 28}, {"order": "spins opposed in all of the V–V pairs at 2.91 Å and half of the Cr–V pairs at 3.22 Å", "energy_meV_per_magnetic_atom": 34}]}, "structure": {"origin_choice": 2, "cell": {"a": 6.314, "c": 7.484}, "sites": [["Cr", "4a", 0, 0.25, 0.125], ["V", "8d", 0, 0, 0.5], ["O", "16f", 0.0067, 0.044, 0.7653]], "relaxed_in": "r²SCAN+U (U = 1 eV on Cr and 1 eV on V)", "starting_structure": "a calculated one from the Open Quantum Materials Database"}, "ground_state": {"method": "r²SCAN+U", "program": "dft", "energy_above_hull_meV_per_atom": 94}, "notes_on_the_results": {"notes": ["By their coarse meshes of k-points, the list's energies can be several meV off.", "The crystal's structure is within 0.1 Å of space group I4_1/amd.", "The crystal's relaxation began in space group I4_1/amd with 14 atoms in the primitive cell, and didn't keep that symmetry.", "Another structure of this formula, one built by analogy in space group Imma, lies 62 meV per atom below the crystal.", "The lowest calculated mixture of competing phases rests on the fitted energy of Cr, with which that metal's compounds are usually off by 0.1 eV for each of its atoms, and seldom by over 0.3. Alloys and other metal-rich compounds of Cr are left out in r²SCAN+U, and one of them might lower the mixture.", "This is the lowest state found from nine collinear starts. The list's distances and energies, per Cr or V atom, are from rougher runs with fewer k-points, on the structure relaxed from parallel spins. With the two compared states relaxed and with the full k-points, the best other state lies 8.1 meV per Cr or V atom higher. The list leaves out further states, from +24 up.", "The electrons with a U may settle in several states, and this is the lowest that a search found in this cell. The orbitals with a U have less symmetry than the starting structure, and the atoms were free to follow. A run that starts from free atoms' orbitals, with high parallel spins, ends instead in a metal. That lies 19 meV per atom above the lowest state that a search of the orbitals finds, with both on a starting guess that a learned potential had relaxed and DFT hadn't."]}}